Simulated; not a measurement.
{"formula": "RbNaBiF6", "space_group": "P-31c", "property": "magnetic ground state among collinear orders", "method": {"name": "r²SCAN", "program": "dft", "known_error": "On insulators without a U in our tests, it told rightly whether a magnet has a net moment or is an antiferromagnet in 124 of 135, missed measured ordered moments by 0.4 μB on average, and gave an order to 9 of 22 that really have none. Its competing phases and elements may have used any of our builds. Put on one zero, their energies agreed within 0.13 meV per atom in nine of ten, but about one magnetic run in fifty ended in another state."}, "notes": ["The moments are spins alone, and a site's is that within a sphere whose radius is about 0.4 of its atom's shortest bond.", "The values leave out spin–orbit coupling."], "caution": "Some of these results are doubtful; see the notes after them.", "values": {"magnetic_order": "antiferromagnetic", "kind_of_order_is_decided_in_this_method": true, "net_moment_μB_per_formula_unit": 0.0, "site_moments_μB": {"Bi": [0.14, -0.14], "F": [0.12, -0.12]}, "list_of_orders": [{"order": "the ground state's order (spins opposed in 2/3 of the F–F pairs at 3.38 Å, 1/3 at 3.83 Å and 2/3 at 3.86 Å)", "energy_meV_per_magnetic_atom": -0.4}, {"order": "spins opposed in 2/3 of the F–F pairs at 3.38 Å, half at 3.83 Å and 2/3 at 3.86 Å", "energy_meV_per_magnetic_atom": -0.4}, {"order": "spins opposed in 2/3 of the F–F pairs at 3.38 Å, 2/3 at 3.83 Å and 2/3 at 3.86 Å", "energy_meV_per_magnetic_atom": -0.4}, {"order": "spins opposed in none of the F–F pairs at 3.38 Å, all at 3.83 Å and none at 3.86 Å", "energy_meV_per_magnetic_atom": -0.1}, {"order": "parallel spins", "energy_meV_per_magnetic_atom": 0}]}, "structure": {"cell": {"a": 5.962, "c": 11.751}, "sites": [["Rb", "2b", 0, 0, 0], ["Na", "2c", "1/3", "2/3", 0.25], ["Bi", "2d", "2/3", "1/3", 0.25], ["F", "12i", 0.0208, 0.384, 0.6493]], "relaxed_in": "r²SCAN", "starting_structure": "a calculated one from the Alexandria database"}, "ground_state": {"method": "r²SCAN", "program": "dft", "energy_above_hull_meV_per_atom": 72}, "notes_on_the_results": {"notes": ["By their coarse meshes of k-points, the list's energies can be several meV off.", "Spins are parallel out to 3.12 Å, and opposed in 2/3 of the F–F pairs at 3.38 Å and in 2/3 at 3.43 Å. Each spin is spread over several atoms or lies between them. The spin density's absolute value adds up to 1.11 μB per formula unit, and the moments within atomic spheres, without their signs, to 0.87. The state that counts as parallel spins has a net moment of 1.00 μB per formula unit.", "This is the lowest state found from 11 collinear starts. The list's distances and energies, per Bi or F atom, are from rougher runs with fewer k-points, on the structure relaxed from parallel spins. With the full k-points, and relaxed only where that promised a gain, this state lies 0.4 meV per Bi or F atom below parallel spins. Relaxing this order promised next to no gain, so its structure is the one to which the parallel start relaxed. The list leaves out the starts that lost their opposed spins, or that were compared only on other k-points, and some higher states.", "The ground state's band edges weren't searched for again with spin–orbit coupling, so its gap with that may be too wide.", "Where a spin is spread over several atoms, as here, the gap in r²SCAN was typically about half of HSE06's in our tests.", "By the formula's charges, its Bi has a partly filled s shell, so in the real crystal those ions may split into two valences, and have no moments. In our tests the lowest forms of BaBiO₃, SrBiO₃ and BiO₂ had two Bi sites and no moments."]}}